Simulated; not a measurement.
{"formula": "Lu5GaS9", "space_group": "P-1", "property": "point defect", "of": {"defect": "N on S's site", "site": ["S", "2i", 0.4801, 0.3338, 0.0393]}, "method": {"name": "HSE06 supercell at one k-point, with the atoms held where r²SCAN left them after a search in PBEsol, and corrected for its size", "program": "VASP 6.6.1, with our DFT code for the band gap and the permittivities, and pydefect 0.10.1 for the correction", "known_error": "Only two deep acceptors' levels were checked, which were 0.06 and 0.13 eV deeper than measured; it binds localised holes less deeply than our study in r²SCAN, by up to 2 eV in the widest gaps."}, "notes": ["Only the nearest neighbours are listed, so longer bonds may be left out.", "The remaining notes are on the crystal's structure and ground state.", "The gap in r²SCAN is typically 20 to 30% too narrow, by our tests."], "caution": "Some of these results are doubtful; see the notes after them.", "values": {"host_band_gap_eV": 2.76, "stable_charges": null, "transition_levels": [{"charges": "+2/-1", "above_valence_band_eV": null, "below_conduction_band_eV": null}]}, "structure": {"cell": {"a": 7.745, "b": 10.045, "c": 10.147, "alpha": 106.29, "beta": 100.27, "gamma": 101.86}, "sites": [["Lu", "2i", 0.0358, 0.1891, 0.4565], ["Lu", "2i", 0.1375, 0.8537, 0.2227], ["Lu", "2i", 0.2486, 0.4896, 0.0101], ["Lu", "2i", 0.3097, 0.8218, 0.8782], ["Lu", "2i", 0.361, 0.1575, 0.7668], ["Ga", "2i", 0.3772, 0.5978, 0.4747], ["S", "2i", 0.0484, 0.6678, 0.9572], ["S", "2i", 0.0869, 0.9819, 0.8147], ["S", "2i", 0.1396, 0.3217, 0.7359], ["S", "2i", 0.1884, 0.6634, 0.6097], ["S", "2i", 0.2324, 0.0038, 0.4942], ["S", "2i", 0.3258, 0.3508, 0.3996], ["S", "2i", 0.3493, 0.6766, 0.2794], ["S", "2i", 0.418, 0.9923, 0.1545], ["S", "2i", 0.4801, 0.3338, 0.0393]], "relaxed_in": "r²SCAN", "starting_structure": "a measured one from the Crystallography Open Database"}, "ground_state": {"method": "r²SCAN", "program": "our DFT code", "energy_above_hull_meV_per_atom": 0, "magnetic_order": "none"}, "notes_on_the_results": {"notes": ["Charges from +3 to −1 were calculated, in a supercell of 60 atoms whose images lie 11.4 Å apart. There, at one mean-value k-point, away from Γ, VASP relaxed 20 defect structures with PBEsol, and then, with r²SCAN, the best at each charge that the defect held. A relaxation stops, often at its first step in the second functional, once it is predicted to gain under 4 meV more in the first or 8 meV in the second, and that gain is counted. One that runs out of steps may have up to 50 meV left. The size correction (after Kumagai and Oba) uses a static permittivity of 12.2 to 13.5 by axis. Of three sites it is on the one that is lowest at a charge of −1, by 0.02 and 0.20 eV in PBEsol. Its other charges were started only there, and on another site its levels may differ. Of the nine sites that S has, only three were calculated.", "VASP then ran HSE06 on four of the defect's structures and on the perfect cell, with the atoms held. Those are the states that were stable in r²SCAN or might become so, and the hybrid hasn't tested any other charge. The valence-band top is the perfect cell's highest level, moved by r²SCAN's step from its k-point to the true top, and the gap of 2.8 eV is HSE06's by our DFT code.", "The study in r²SCAN has these doubts. The closed shell at a charge of +1 came out unstable beside a stable open one, from whose structure it wasn't started. So a lower form or spin of it may have been missed, and its energy and levels aren't settled. The hybrid ran only on its structures, so a level beside a charge of +1 isn't settled here either.", "As the Fermi level rises through the gap, the defect's charge seems to go from +2 to −1. (+2/−1) isn't settled: at a charge of 0, the study in r²SCAN, with self-interaction taken out, traps its hole, and the hybrid binds it less than that study does, and by under 0.6 eV if at all, on a structure from that study. Whatever that state's energy, the charges +1 and −1 cross 0.27 eV above the valence-band top and 2.49 eV below the conduction-band bottom, so the acceptor level is at least that deep. The charge of +2 may not be stable at all, since the state at a charge of 0 may lie lower.", "Counting from the valence-band top, the study from r²SCAN's energies, in the same gap, has (+2/0) at 0.21 eV; (0/−1) at 0.33 eV. That study's energy at a charge of 0 isn't plain r²SCAN's, whose self-interaction tends to spread a carrier. The trapped hole's energy is taken from its orbital, as calculated in the same structure without that carrier. Not all of that study's levels are settled.", "At a charge of −1, it has 4 Lu at 2.23 to 2.27 Å, where S had 4 Lu at 2.64 to 2.70 Å, and lies 0.4 Å off the site. At a charge of +2, with one unpaired electron and 66% of the atoms' spin on one N, it has 1 S at 1.70 Å and 2 Lu at 2.19 to 2.23 Å, where S had 4 Lu at 2.64 to 2.70 Å (of which 2 Lu are now 3.53 to 4.51 Å away), and lies 1.9 Å off the site.", "With self-interaction taken out, the study in r²SCAN traps a hole 0.33 eV from the valence-band top, at a charge of 0. Methods can differ by half an eV or more on such a carrier, even on one structure.", "These further numbers aren't settled. A state at a charge of 0 isn't counted, since a carrier is bound less than in r²SCAN with its self-interaction taken out. If it is counted, then by HSE06's own states, at +2, +1, 0 and −1, the metastable (0/−1) lies 0.06 eV above the valence-band top, and (+2/−1) lies 0.33 eV above the valence-band top. The energy of so spread a hole depends on the cell. At its one k-point, the perfect crystal's highest filled level lies 0.20 eV below the valence-band top, and the hole gains up to 0.09 eV by exchange with itself.", "HSE06 often makes so wide a gap too narrow, by a few tenths of an eV or, in the widest, by over 2 eV, so levels may lie further from one edge or both than is given, and one just inside the true gap may be missed."]}, "run_times": {"this_property": ["Our DFT code, r²SCAN single point (30 atoms, 12 k-points): 46 s on 4 vCPUs (Intel Xeon).", "Our DFT code, HSE06 single point (30 atoms, 12 k-points): 3.4 min on 32 vCPUs (Intel Xeon).", "Our DFT code, r²SCAN single point with band energies (30 atoms, 36 k-points, bands at 4 k-points): 12 s on 16 vCPUs (AMD EPYC).", "Our DFT code, r²SCAN DFPT Γ-point phonons, permittivity and Born charges with their ground state (30 atoms, 36 k-points, further k-points of its own for the field's response): 5.4 min on 16 vCPUs (AMD EPYC).", "pydefect, finite-size charge corrections, 33 runs: 2 to 4 s each on 4 vCPUs, summing to 82 s.", "Its runs, timed or not, include those on the perfect crystal, and the semilocal search for the defect's structures."]}}